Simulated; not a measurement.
{"conductor": "RuAl (CsCl type)", "boundary": "Σ5 (210)[001] symmetric tilt boundary", "disorientation_deg": 36.9, "guest": "W in place of Al", "series": ["The resistance that guests add to the Σ5 (210)[001] symmetric tilt boundary of RuAl (CsCl type)", "The resistance that W adds to conductors' grain boundaries"], "method": "Landauer transmission at zero bias between two semi-infinite perfect crystals, from plane-wave PAW DFT in our DFT code, in r²SCAN, PBEsol and LAK (the meta-GGA of Lebeda, Aschebrock and Kümmel), all on one structure. The junction's potential comes from a slab of 158 atoms, with about 15 Å or more of each crystal, k-points that span 38 Å or more, a Gaussian smearing of 0.1 eV and no search for lower electronic states. Each crystal's potential comes from a bulk run of its own. The plane waves fade out smoothly around 450 eV in r²SCAN, 360 eV in PBEsol and 570 eV in LAK. The conductance per area, G, is averaged over the electrons' energies at 300 K, with the atoms at rest, and is summed over 473 inequivalent k-points in r²SCAN, which the program refined. With G₁ and G₂ the perfect crystals' ballistic conductances, the specific resistance is 1/G − (1/G₁ + 1/G₂)/2, a formula that takes the arriving electrons' directions to be randomised. 1 fΩ m² is 10⁻¹⁵ Ω m². Those sizes and methods are of the cell with 2.51 guests per nm². The clean boundary has the same cutoffs, in its own repeat.", "structure_found_by": "The clean boundary is flat, ordered and at 0 K. 1,671 trials on interatomic potentials, ranked by the learned potential PET-MAD, proposed its forms, at the crystal's own composition. r²SCAN relaxed the best in a periodic bicrystal, whose boundaries are about 12 Å apart, and this is the lowest that ended soundly, or the simplest that ties with it. It was then set between two perfect crystals at r²SCAN's lattice, which were held at the offset of that bicrystal's grains, and r²SCAN relaxed the 24 Å between them again, in a slab with about 7 Å or more of each. At 0.84 guests per nm², a learned potential proposed the guest's sites, r²SCAN relaxed 7 of them, and the lowest sound one was taken. Each denser cell starts from that site in a smaller repeat, with no new search, so it needn't be the lowest form at its coverage, and whether it would form wasn't calculated. Every cell was relaxed as a bicrystal with guests at one of its two boundaries, whose grains could part and slide, and then between perfect crystals as the clean one was. The guests are an ordered array, and not a random one. The dilute guest had no moment over 0.1 μB, so no cell has spin.", "tests": "On 15 ordered grain boundaries in 11 conductors, 25 Å of each crystal in the slab changed the resistance by at most 0.5%. Relaxing a region about 10 Å thicker around each of those boundaries changed its resistance by at most 2%. As a second code, SIESTA with TBtrans repeated 200 of our smaller ordered boundaries in PBEsol, on the same structures and by the same formula. Of those, 95 had a guest, and 183 were drawn at random. It gave no result on 2 more. Our DFT code's whole resistance differed from SIESTA's by a median 1.3%, and by at most 20%. In seven null tests, in which the guest was the host's own atom in a shaken supercell, the resistance came within 1.5% of the clean boundary's, and our margin for a real change is twice that. Without the refined run, what the guests add in the main method moved by a median 0.2% of the clean boundary's resistance, and by at most 3%, in 51 cells of 19 cases. A null test at copper's coherent twin was then 3.6% off, so without that run the margin is 7% at a boundary that reflects under a tenth.", "lab_check": "We found no usable measurement of what a known amount of an impurity adds to a boundary's resistance. On elemental metals' clean boundaries this method missed its lab check, as in earlier studies, since real polycrystals resisted up to several times as much.", "the_dilute_site": {"about": "In r²SCAN, PBEsol and RPBE, on r²SCAN's structures, scaled to each method's lattice, at a fixed length and at 0 K. A negative energy favours the boundary over the guest's lowest such site in the bulk. In 20 tests, twice the area moved such an energy by about 0.04 eV on average (3 to 6% of the mean size), and by 0.2 eV at most. The lab check above isn't of these energies.", "sort": "in place of Al", "distance_from_the_boundary's_plane_A": 1.96, "segregation_energy_eV": {"r²SCAN": 0.17, "PBEsol": 0.07, "RPBE": 0.12}}, "by_coverage": [{"guests_per_nm2": 0.84, "guests'_spacing_along_their_rows_and_between_those_A": [8.9, 13.3], "doubts": ["Some of these results are doubtful; see the notes after them."], "results": {"r²SCAN": {"specific_resistance_fOhm_m2": 1.97, "conductance_per_fOhm_m2": 0.3683, "perfect_crystal's_ballistic_conductance_per_fOhm_m2": 1.34, "percent_of_channels_reflected": 72.4, "program's_estimate_of_the_k_sum's_error_in_the_conductance_percent": 0.8}, "PBEsol": {"specific_resistance_fOhm_m2": 1.84, "conductance_per_fOhm_m2": 0.3865, "perfect_crystal's_ballistic_conductance_per_fOhm_m2": 1.34, "percent_of_channels_reflected": 71.1, "program's_estimate_of_the_k_sum's_error_in_the_conductance_percent": 0.9}, "LAK": {"specific_resistance_fOhm_m2": 2.13, "conductance_per_fOhm_m2": 0.3467, "perfect_crystal's_ballistic_conductance_per_fOhm_m2": 1.33, "percent_of_channels_reflected": 73.9, "program's_estimate_of_the_k_sum's_error_in_the_conductance_percent": 0.8}}, "clean_boundary's_specific_resistance_fOhm_m2": {"r²SCAN": 1.81, "PBEsol": 1.7, "LAK": 1.95}, "added_resistance_fOhm_m2": {"r²SCAN": 0.16, "PBEsol": 0.14, "LAK": 0.18}, "added_as_percent_of_the_clean": {"r²SCAN": 9, "PBEsol": 8, "LAK": 9}, "agreement": "All 3 methods with a value have it raise the resistance, by 8% to 9%.", "in_r²SCAN": {"guest's_neighbours_within_1.25_times_its_shortest_bonds_A": {"Ru": [2.56, 2.56, 2.65, 2.65, 2.68, 2.68, 2.72, 2.91, 2.91], "Al": [2.86, 2.99, 2.99, 3.11, 3.2]}, "widening_over_the_clean_boundary_A": 0.02, "grains'_slide_from_the_start_A": 0.01, "largest_change_in_a_distance_under_3.5_A_from_the_start_A": 0.01, "guest's_Bader_charge_e": "left out, as the program doubted its basins"}, "notes_on_the_results": {"doubts": ["In r²SCAN and PBEsol and LAK this cell or the clean one lacks the second, refined self-consistent run, so their difference is less sure.", "In the transmission's longer slab r²SCAN leaves a force of 0.16 eV/Å on a relaxed atom."]}}, {"guests_per_nm2": 2.51, "guests'_spacing_along_their_rows_and_between_those_A": [3.0, 13.4], "doubts": ["Some of these results are doubtful; see the notes after them."], "results": {"r²SCAN": {"specific_resistance_fOhm_m2": 2.33, "conductance_per_fOhm_m2": 0.3245, "perfect_crystal's_ballistic_conductance_per_fOhm_m2": 1.34, "percent_of_channels_reflected": 75.7, "program's_estimate_of_the_k_sum's_error_in_the_conductance_percent": 0.6}, "PBEsol": {"specific_resistance_fOhm_m2": 2.12, "conductance_per_fOhm_m2": 0.3492, "perfect_crystal's_ballistic_conductance_per_fOhm_m2": 1.34, "percent_of_channels_reflected": 73.9, "program's_estimate_of_the_k_sum's_error_in_the_conductance_percent": 0.7}, "LAK": {"specific_resistance_fOhm_m2": 2.58, "conductance_per_fOhm_m2": 0.3005, "perfect_crystal's_ballistic_conductance_per_fOhm_m2": 1.33, "percent_of_channels_reflected": 77.4, "program's_estimate_of_the_k_sum's_error_in_the_conductance_percent": 0.6}}, "clean_boundary's_specific_resistance_fOhm_m2": {"r²SCAN": 1.81, "PBEsol": 1.7, "LAK": 1.95}, "added_resistance_fOhm_m2": {"r²SCAN": 0.53, "PBEsol": 0.42, "LAK": 0.63}, "added_as_percent_of_the_clean": {"r²SCAN": 29, "PBEsol": 25, "LAK": 32}, "agreement": "All 3 methods with a value have it raise the resistance, by 25% to 32%.", "in_r²SCAN": {"guest's_neighbours_within_1.25_times_its_shortest_bonds_A": {"Ru": [2.59, 2.59, 2.63, 2.69, 2.69, 2.71, 2.71, 2.81, 2.81], "Al": [2.9, 3.18], "W": [2.98, 2.98]}, "widening_over_the_clean_boundary_A": 0.04, "grains'_slide_from_the_start_A": 0.08, "largest_change_in_a_distance_under_3.5_A_from_the_start_A": 0.1, "guest's_Bader_charge_e": "left out, as the program doubted its basins"}, "notes_on_the_results": {"doubts": ["In r²SCAN and PBEsol and LAK this cell or the clean one lacks the second, refined self-consistent run, so their difference is less sure.", "In the transmission's longer slab r²SCAN leaves a force of 0.16 eV/Å on a relaxed atom."]}}], "the_boundary": {"about": "In r²SCAN, for the clean boundary in the periodic bicrystal. A bond joins unlike atoms within 3.23 Å. An atom is disturbed if its neighbours lie, as a root mean square, over a tenth of the shortest bond from their places in either grain.", "lattice_constants_A": [2.983, 2.983, 2.983], "energy_J_m2": 1.198, "excess_volume_A3_per_A2": 0.22, "repeat's_area_A2": 39.8, "the_boundary's_plane_is": "no mirror or glide plane", "disturbed_atoms_per_nm2": 40.2, "net_bonds_missing_per_nm2": 15.1, "shortest_distances_A": {"bicrystal": {"Al–Al": 2.62, "Al–Ru": 2.42, "Ru–Ru": 2.56}, "bulk": {"Al–Al": 2.98, "Al–Ru": 2.58, "Ru–Ru": 2.98}}}, "structure_at_2.51_guests_per_nm2": {"guest's_place_among_the_atoms_between_counted_from_0": 29, "repeat_in_the_plane_A": [[2.983, 0.0, 0.0], [0.0, 13.3405, 0.0]], "lower_crystal": {"fills_the_heights_below_A": -0.254, "vectors_A": [[2.983, 0.0, 0.0], [0.0, 6.6703, 0.0], [0.0, -2.6681, 1.3341]], "atoms_A": [["Ru", 0.001, 6.479, 6.083], ["Al", 1.492, 5.812, 8.084]]}, "atoms_between_A": [["Al", 1.492, 8.48, 0.078], ["Al", 1.492, 1.806, 0.079], ["Ru", 0.001, 3.805, 0.739], ["Ru", 0.001, 10.479, 0.744], ["Al", 1.492, 5.812, 1.411], ["Al", 1.492, 12.476, 1.42], ["Ru", 0.001, 1.137, 2.082], ["Ru", 0.001, 7.814, 2.076], ["Al", 1.492, 3.146, 2.741], ["Al", 1.492, 9.818, 2.744], ["Ru", 0.001, 11.814, 3.43], ["Ru", 0.001, 5.151, 3.41], ["Al", 1.492, 0.471, 4.1], ["Al", 1.492, 7.164, 4.068], ["Ru", 0.001, 9.176, 4.754], ["Ru", 0.001, 2.482, 4.737], ["Al", 1.492, 11.143, 5.464], ["Al", 1.492, 4.48, 5.413], ["Ru", 0.001, 6.516, 6.069], ["Ru", 0.001, 13.126, 6.102], ["Al", 1.493, 8.516, 6.709], ["Al", 1.493, 1.797, 6.722], ["Ru", 0.001, 3.772, 7.418], ["Ru", 0.001, 10.42, 7.559], ["Al", 1.493, 5.732, 7.959], ["Al", 1.493, 12.48, 8.074], ["Ru", 0.001, 1.168, 8.753], ["Ru", 0.001, 7.737, 8.762], ["Al", 1.493, 3.125, 9.462], ["W", 1.493, 9.644, 9.68], ["Ru", 0.001, 5.231, 9.974], ["Ru", 0.001, 11.843, 10.09], ["Al", 1.492, 0.607, 10.619], ["Ru", 1.493, 7.267, 10.794], ["Ru", 0.001, 2.507, 11.753], ["Al", 1.493, 4.574, 11.813], ["Al", 1.493, 11.434, 11.955], ["Ru", 0.001, 9.439, 12.058], ["Al", 1.493, 7.62, 13.214], ["Al", 1.493, 0.948, 13.209], ["Ru", 0.001, 5.538, 13.536], ["Ru", 0.001, 12.241, 13.687], ["Al", 1.492, 3.573, 14.342], ["Al", 1.493, 10.201, 14.343], ["Ru", 0.001, 8.257, 15.048], ["Ru", 0.001, 1.622, 15.022], ["Al", 1.493, 6.233, 15.647], ["Al", 1.493, 12.944, 15.71], ["Ru", 0.001, 4.284, 16.312], ["Ru", 0.001, 10.939, 16.329], ["Al", 1.493, 8.958, 17.041], ["Al", 1.493, 2.3, 17.027], ["Ru", 0.001, 6.943, 17.667], ["Ru", 0.001, 0.292, 17.685], ["Al", 1.493, 4.946, 18.324], ["Al", 1.493, 11.62, 18.327], ["Ru", 0.001, 9.624, 19.024], ["Ru", 0.001, 2.957, 19.016], ["Al", 1.493, 7.609, 19.67], ["Al", 1.493, 0.945, 19.68], ["Ru", 0.001, 12.278, 20.342], ["Ru", 0.001, 5.608, 20.342], ["Al", 1.493, 10.28, 21.027], ["Al", 1.493, 3.609, 21.023], ["Ru", 0.001, 1.603, 21.681], ["Ru", 0.001, 8.271, 21.677], ["Al", 1.493, 12.937, 22.343], ["Al", 1.493, 6.267, 22.343], ["Ru", 0.001, 4.267, 23.027], ["Ru", 0.001, 10.936, 23.029]], "upper_crystal": {"fills_the_heights_above_A": 23.346, "vectors_A": [[-2.983, 0.0, 0.0], [0.0, -6.6703, 0.0], [0.0, 2.6681, 1.3341]], "atoms_A": [["Ru", 2.984, 1.604, 15.009], ["Al", 1.493, 2.271, 17.01]]}}, "notes_on_the_results": {"doubts": ["In r²SCAN the guest hardly binds to this boundary, if at all, so it wouldn't gather there. Its site lies 2.0 Å from the plane."]}, "run_times": ["r²SCAN relaxation between two leads, in our DFT code (110 atoms): 31 s on one H200.", "r²SCAN relaxation of a bicrystal and its third vector, in our DFT code, 2 runs (204 atoms): 55 to 205 s each on 32 vCPUs (AMD EPYC).", "r²SCAN relaxation between two leads, in our DFT code, 2 runs (110 to 330 atoms): 334 to 547 s each on 32 vCPUs (AMD EPYC, Intel Xeon).", "r²SCAN transmission in our DFT code (474 atoms): 749 s on one H100.", "PBEsol transmission in our DFT code (474 atoms): 530 s on one H100.", "LAK transmission in our DFT code (474 atoms): 2,162 s on one H100.", "r²SCAN transmission in our DFT code, 2 runs (158 atoms): 1,518 to 2,676 s each on 32 vCPUs (Intel Xeon).", "PBEsol transmission in our DFT code, 2 runs (158 atoms): 1,074 to 1,943 s each on 32 vCPUs (AMD EPYC 9755, Intel Xeon).", "LAK transmission in our DFT code, 2 runs (158 atoms): 971 to 1,878 s each on 32 vCPUs (AMD EPYC, Intel Xeon).", "r²SCAN relaxation of a bicrystal and its third vector, in our DFT code, 2 runs (68 atoms): 99 to 153 s each on 16 vCPUs (Intel Xeon 6975P-C, Intel Xeon Platinum 8488C)."]}